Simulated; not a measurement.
{"material": "Ti₂Ga on CdTe(001)", "family": "metallic compounds on III–V and II–VI semiconductors", "design": {"semiconductor": "CdTe", "face": "(001)", "contact": "Ti2Ga"}, "name": "Ti₂Ga on CdTe(001)", "semiconductor": "CdTe", "semiconductor_face": "(001)", "contact": "Ti2Ga", "contact_structure": "relaxed from COD 1522382", "contact_space_group": "P6_3/mmc", "spin": "none, so any magnetic order is left out", "terminating_element": null, "segregated_element": null, "method": "Periodic cells of alternating semiconductor and contact, each with two interfaces and its own orientation of the contact, which takes the strain. The learned potential PET-MAD chose each cell's endings and arrangement. Our DFT code then relaxed all but the semiconductor's middle in r²SCAN (PAW, 480 eV). A barrier joins r²SCAN's Fermi level to the bulk's HSE06 band edges through the electrostatic potential in that middle, with spin–orbit coupling in the valence edge. It and the interface energy are means of the cell's two interfaces. The interface energy is against the bulk semiconductor and the strained contact, whose strain energy is the learned potential's, at the chemical potentials given, and against the pure element for any added atoms. A relaxation has settled once its forces are under 0.12 eV/Å and the next step promises under 0.03 eV, or once they are under 0.35 eV/Å and two steps have gained under 0.03 eV.", "check_against_measurements": {"summary": "This method failed its comparison with measurements on such contacts. Against 47 published barriers of cleanly laid contacts on III–V crystals, nearly all pure metals and two on an antimony-covered face, it was 0.30 eV off (root mean square), and 0.19 eV too low on average. The difference between two contacts on one crystal was 0.22 eV off, which is worse than the 0.17 eV of predicting none, though the difference between two semiconductors under one metal did beat that. These compounds, the ordered alloys and interface energies are unchecked. So these values are this method's, and aren't known to be a real contact's.", "properties": {}}, "notes": ["with one cell, the barrier is that of the arrangement found, and another search could give a different one", "every interface is clean and at 0 K; the search lets the outer 3 to 4 Å of each crystal mix, which for a reactive metal can take up most or all of the contact, as that may be only 11 Å thick", "the search is short and can miss the lowest arrangement, and the barriers have no image lowering or band bending", "the k-mesh is shifted to leave out the zone's centre, so states at a band's very edge aren't sampled; a negative barrier means that the Fermi level lies in the band, and its size is rough", "VASP supplied the band edges' small steps from the k-mesh to the true extrema, and the spin–orbit shift", "the comparison with measurements above has no II–VI crystal; in a separate one, electron barriers on ZnS, ZnTe and CdTe were nearly 0.4 eV too low"], "caution": "Some of these results are doubtful; see the notes after them.", "electron_barrier_eV": 0.38, "hole_barrier_eV": 0.87, "hse06_band_gap_eV": 1.24, "interface_energy_J_per_m2": 0.4, "values_are": "means over the cells", "cells_without_a_result": 0, "barrier_standard_error_eV": 0.27, "barrier_standard_error_is": "from the difference between a cell's two interfaces", "chemical_potentials_against_the_elements_eV": {"Cd": -0.57, "Te": -0.57, "Ti": -0.35, "Ga": -0.69}, "cells": [{"contact_face": "(10-11)", "contact_strains_percent": [-2.2, -2.9], "area_angstrom2": 86.1, "formula": "Cd27Ga24Te34Ti54", "electron_barrier_eV": 0.38, "hole_barrier_eV": 0.87, "interface_energy_J_per_m2": 0.4, "rough_electron_barriers_at_the_semiconductors_upper_and_lower_faces_from_the_field_in_its_middle_eV": [0.1, 0.65], "depth_of_the_deepest_atom_whose_bonding_differs_from_the_bulks_angstrom": 3.4, "k_mesh": [4, 4, 1], "largest_force_eV_per_angstrom": 0.045, "relaxation_settled": true, "thickest_mixed_layer_angstrom": 0.0, "contact_atoms": 78, "contact_atoms_over_3.6_angstrom_from_the_semiconductors": 54, "structure_from_the_learned_potential": {"lattice_angstrom": [[9.278, 0.0, 0.0], [0.0, 9.278, 0.0], [2.164, -2.04, 39.4]], "species": ["Ti", "Ti", "Ti", "Ga", "Ga", "Ti", "Ti", "Ga", "Ti", "Ga", "Ga", "Ga", "Ti", "Ti", "Ti", "Ti", "Ti", "Ti", "Ti", "Te", "Te", "Te", "Te", "Te", "Cd", "Cd", "Cd", "Te", "Te", "Te", "Te", "Cd", "Cd", "Cd", "Cd", "Te", "Te", "Te", "Te", "Cd", "Cd", "Cd", "Cd", "Te", "Te", "Te", "Te", "Cd", "Cd", "Cd", "Cd", "Te", "Te", "Te", "Te", "Cd", "Cd", "Cd", "Cd", "Te", "Te", "Te", "Te", "Cd", "Cd", "Cd", "Cd", "Te", "Te", "Te", "Te", "Cd", "Cd", "Cd", "Cd", "Te", "Te", "Te", "Te", "Te", "Ti", "Ti", "Ti", "Ti", "Ti", "Ti", "Ti", "Ti", "Ga", "Ga", "Ga", "Ti", "Ti", "Ga", "Ti", "Ga", "Ga", "Ti", "Ti", "Ti", "Ti", "Ti", "Ti", "Ti", "Ti", "Ti", "Ga", "Ga", "Ga", "Ti", "Ti", "Ti", "Ga", "Ga", "Ga", "Ti", "Ti", "Ti", "Ti", "Ti", "Ti", "Ti", "Ti", "Ti", "Ga", "Ga", "Ga", "Ti", "Ti", "Ti", "Ga", "Ga", "Ga", "Ti", "Ti", "Ti", "Ti", "Ti", "Ti"], "cartesian_positions_angstrom": [[-0.07, 1.764, -16.141], [3.09, 4.924, -16.091], [6.037, 7.878, -16.054], [7.132, 0.749, -15.036], [0.958, 3.841, -15.01], [1.186, 6.637, -14.893], [4.323, 0.474, -14.831], [3.925, 7.052, -14.795], [7.384, 3.559, -14.707], [7.678, 6.367, -14.668], [4.57, 3.315, -14.552], [1.414, 9.431, -14.537], [2.452, 2.274, -13.442], [5.584, 5.47, -13.488], [8.468, 8.447, -13.394], [2.782, 5.087, -13.236], [8.882, 2.028, -13.151], [9.11, 5.043, -12.914], [5.965, 1.739, -12.865], [3.79, 0.371, -12.036], [1.261, 7.164, -12.082], [6.994, 3.947, -11.661], [1.488, 3.474, -11.263], [7.592, 0.259, -11.144], [4.328, 5.902, -10.862], [5.071, 0.331, -9.334], [9.327, 4.406, -8.694], [4.69, 7.063, -8.278], [9.304, 7.056, -8.325], [4.654, 2.791, -8.232], [9.249, 1.827, -8.024], [6.884, 2.326, -6.54], [7.086, 6.944, -6.566], [2.396, 2.301, -6.58], [2.277, 6.971, -6.585], [6.959, 4.639, -4.92], [6.959, 9.278, -4.92], [2.32, 4.639, -4.92], [2.32, 9.278, -4.92], [0.0, 0.0, -3.28], [0.0, 4.639, -3.28], [4.639, 0.0, -3.28], [4.639, 4.639, -3.28], [0.0, 2.32, -1.64], [0.0, 6.959, -1.64], [4.639, 2.32, -1.64], [4.639, 6.959, -1.64], [2.32, 6.959, 0.0], [2.32, 2.32, 0.0], [6.959, 6.959, 0.0], [6.959, 2.32, 0.0], [2.32, 9.278, 1.64], [2.32, 4.639, 1.64], [6.959, 9.278, 1.64], [6.959, 4.639, 1.64], [4.639, 4.639, 3.28], [4.639, 0.0, 3.28], [9.278, 4.639, 3.28], [9.278, 0.0, 3.28], [4.639, 6.959, 4.92], [4.639, 2.32, 4.92], [9.278, 6.959, 4.92], [9.278, 2.32, 4.92], [6.969, 2.178, 6.544], [6.986, 6.985, 6.531], [2.334, 2.491, 6.54], [2.329, 6.924, 6.559], [6.734, 9.205, 8.21], [1.89, 4.694, 8.261], [2.475, 0.081, 8.151], [6.973, 4.585, 8.212], [4.438, 4.602, 9.231], [9.234, 0.104, 9.332], [3.57, 9.228, 10.792], [8.239, 4.467, 10.787], [0.728, 7.263, 11.354], [6.401, 1.669, 11.429], [6.512, 7.324, 11.686], [0.842, 1.651, 11.954], [3.428, 4.066, 12.002], [8.183, 9.166, 12.805], [4.839, 6.012, 13.203], [8.112, 3.037, 13.29], [4.986, 9.112, 13.311], [2.179, 8.827, 13.353], [8.381, 5.871, 13.367], [1.986, 5.978, 13.401], [5.268, 2.715, 13.622], [3.192, 1.605, 14.659], [6.43, 4.733, 14.745], [0.172, 7.837, 14.747], [6.638, 7.579, 14.766], [0.415, 1.325, 14.804], [0.71, 4.147, 14.913], [3.504, 4.465, 15.001], [6.922, 1.097, 14.999], [3.732, 7.354, 15.114], [7.955, 3.168, 16.219], [1.655, 6.204, 16.237], [4.866, 0.111, 16.257], [5.037, 2.95, 16.519], [8.116, 6.063, 16.507], [1.947, 9.134, 16.484], [2.164, 2.702, 16.772], [5.281, 5.839, 16.78], [8.337, 8.915, 16.792], [3.215, 4.774, 17.894], [6.296, 7.885, 17.922], [0.125, 1.674, 17.909], [3.458, 7.61, 18.117], [6.569, 1.44, 18.151], [0.367, 4.514, 18.138], [3.731, 1.164, 18.361], [6.83, 4.259, 18.349], [0.627, 7.351, 18.363], [4.75, 3.248, 19.491], [7.828, 6.336, 19.488], [1.663, 0.137, 19.484], [4.987, 6.098, 19.745], [8.082, 9.175, 19.763], [1.908, 2.992, 19.749], [2.134, 5.836, 20.015], [5.23, 8.943, 20.036], [8.339, 2.75, 20.024], [3.152, 7.918, 21.141], [6.255, 1.749, 21.152], [0.051, 4.837, 21.156], [3.443, 1.487, 21.393], [6.516, 4.572, 21.356], [0.315, 7.639, 21.388], [3.695, 4.328, 21.617], [6.777, 7.394, 21.629], [0.589, 1.184, 21.589], [4.703, 6.405, 22.749], [7.801, 0.197, 22.732], [1.618, 3.241, 22.665], [4.942, 9.251, 23.02], [8.058, 3.028, 23.008], [1.822, 6.132, 23.003]]}, "structure_relaxed_in_r2scan": {"lattice_angstrom": [[9.278, 0.0, 0.0], [0.0, 9.278, 0.0], [2.22, -2.053, 39.413]], "species": ["Ti", "Ti", "Ti", "Ga", "Ga", "Ti", "Ti", "Ga", "Ti", "Ga", "Ga", "Ga", "Ti", "Ti", "Ti", "Ti", "Ti", "Ti", "Ti", "Te", "Te", "Te", "Te", "Te", "Cd", "Cd", "Cd", "Te", "Te", "Te", "Te", "Cd", "Cd", "Cd", "Cd", "Te", "Te", "Te", "Te", "Cd", "Cd", "Cd", "Cd", "Te", "Te", "Te", "Te", "Cd", "Cd", "Cd", "Cd", "Te", "Te", "Te", "Te", "Cd", "Cd", "Cd", "Cd", "Te", "Te", "Te", "Te", "Cd", "Cd", "Cd", "Cd", "Te", "Te", "Te", "Te", "Cd", "Cd", "Cd", "Cd", "Te", "Te", "Te", "Te", "Te", "Ti", "Ti", "Ti", "Ti", "Ti", "Ti", "Ti", "Ti", "Ga", "Ga", "Ga", "Ti", "Ti", "Ga", "Ti", "Ga", "Ga", "Ti", "Ti", "Ti", "Ti", "Ti", "Ti", "Ti", "Ti", "Ti", "Ga", "Ga", "Ga", "Ti", "Ti", "Ti", "Ga", "Ga", "Ga", "Ti", "Ti", "Ti", "Ti", "Ti", "Ti", "Ti", "Ti", "Ti", "Ga", "Ga", "Ga", "Ti", "Ti", "Ti", "Ga", "Ga", "Ga", "Ti", "Ti", "Ti", "Ti", "Ti", "Ti"], "cartesian_positions_angstrom": [[-0.1, 1.752, -16.146], [3.008, 4.841, -16.16], [6.062, 7.886, -16.088], [7.095, 0.736, -15.038], [0.908, 3.825, -15.02], [1.217, 6.649, -14.918], [4.272, 0.371, -14.825], [3.946, 6.938, -14.974], [7.339, 3.547, -14.712], [7.689, 6.357, -14.678], [4.545, 3.314, -14.546], [1.39, 9.419, -14.543], [2.445, 2.256, -13.461], [5.592, 5.496, -13.505], [8.463, 8.438, -13.422], [2.785, 5.09, -13.277], [8.901, 2.03, -13.142], [9.1, 5.035, -12.927], [5.922, 1.746, -12.896], [3.802, 0.321, -12.042], [1.244, 7.151, -12.098], [6.986, 3.939, -11.692], [1.518, 3.463, -11.272], [7.633, 0.296, -11.174], [4.308, 5.948, -10.905], [5.032, 0.34, -9.353], [9.342, 4.443, -8.685], [4.686, 7.058, -8.286], [9.304, 7.105, -8.323], [4.656, 2.8, -8.236], [9.255, 1.848, -8.033], [6.891, 2.322, -6.553], [7.083, 6.952, -6.571], [2.391, 2.305, -6.585], [2.278, 6.974, -6.587], [6.959, 4.639, -4.92], [6.959, 9.278, -4.92], [2.32, 4.639, -4.92], [2.32, 9.278, -4.92], [0.0, 0.0, -3.28], [0.0, 4.639, -3.28], [4.639, 0.0, -3.28], [4.639, 4.639, -3.28], [0.0, 2.32, -1.64], [0.0, 6.959, -1.64], [4.639, 2.32, -1.64], [4.639, 6.959, -1.64], [2.32, 6.959, 0.0], [2.32, 2.32, 0.0], [6.959, 6.959, 0.0], [6.959, 2.32, 0.0], [2.32, 9.278, 1.64], [2.32, 4.639, 1.64], [6.959, 9.278, 1.64], [6.959, 4.639, 1.64], [4.639, 4.639, 3.28], [4.639, 0.0, 3.28], [9.278, 4.639, 3.28], [9.278, 0.0, 3.28], [4.639, 6.959, 4.92], [4.639, 2.32, 4.92], [9.278, 6.959, 4.92], [9.278, 2.32, 4.92], [6.964, 2.213, 6.556], [6.976, 7.011, 6.541], [2.328, 2.5, 6.538], [2.326, 6.922, 6.566], [6.772, 9.236, 8.229], [1.915, 4.692, 8.268], [2.587, 0.087, 8.134], [7.005, 4.615, 8.226], [4.466, 4.616, 9.265], [9.319, 0.045, 9.235], [3.524, 9.196, 10.849], [8.31, 4.49, 10.817], [0.723, 7.295, 11.346], [6.371, 1.682, 11.465], [6.487, 7.36, 11.71], [0.822, 1.66, 11.948], [3.37, 4.106, 11.992], [8.176, 9.18, 12.813], [4.828, 6.019, 13.198], [8.095, 3.059, 13.303], [4.967, 9.129, 13.341], [2.173, 8.85, 13.373], [8.319, 5.894, 13.367], [1.918, 6.007, 13.418], [5.217, 2.751, 13.638], [3.152, 1.621, 14.672], [6.41, 4.742, 14.744], [0.145, 7.844, 14.75], [6.615, 7.588, 14.776], [0.399, 1.355, 14.799], [0.668, 4.17, 14.947], [3.463, 4.462, 14.956], [6.906, 1.094, 15.017], [3.712, 7.345, 15.118], [7.918, 3.167, 16.251], [1.649, 6.225, 16.268], [4.825, 0.111, 16.25], [5.04, 2.934, 16.54], [8.114, 6.058, 16.521], [1.932, 9.119, 16.519], [2.168, 2.699, 16.795], [5.266, 5.808, 16.777], [8.361, 8.904, 16.798], [3.208, 4.77, 17.896], [6.292, 7.867, 17.888], [0.117, 1.675, 17.905], [3.454, 7.619, 18.121], [6.559, 1.423, 18.143], [0.361, 4.513, 18.138], [3.727, 1.146, 18.37], [6.82, 4.249, 18.374], [0.632, 7.349, 18.391], [4.741, 3.229, 19.486], [7.827, 6.334, 19.488], [1.646, 0.146, 19.493], [5.002, 6.077, 19.758], [8.078, 9.163, 19.766], [1.904, 2.986, 19.759], [2.148, 5.827, 20.012], [5.248, 8.904, 20.025], [8.349, 2.73, 20.023], [3.153, 7.911, 21.13], [6.267, 1.708, 21.125], [0.065, 4.823, 21.146], [3.44, 1.459, 21.373], [6.524, 4.547, 21.367], [0.328, 7.632, 21.385], [3.699, 4.305, 21.601], [6.796, 7.373, 21.634], [0.583, 1.172, 21.624], [4.698, 6.392, 22.712], [7.789, 0.17, 22.751], [1.635, 3.241, 22.668], [4.955, 9.2, 23.028], [8.055, 3.013, 23.01], [1.855, 6.12, 22.982]]}}], "notes_on_the_results": {"notes": ["in cell 1 the two interfaces together are rich in the semiconductor's anions, as the search could choose among a face's endings and add atoms; a real contact with fewer to draw on could have another barrier", "the chemical potentials given are in the middle of the range that the two crystals allow; the search could add or remove atoms at those, as if from a reservoir, and the interface energy includes what that gained; had the two crystals been their only source, with pure elements left over, the same cells would give about 1.0 J/m², or less if those elements reacted in turn", "at electron barriers under 0.12 eV the Fermi level is inside r²SCAN's own conduction band, whose electrons may hold the barrier up", "the calculated gap is 0.2 to 0.4 eV narrower than the measured one"]}, "run_times": ["structure search with the learned potential PET-MAD (139 atoms): 883 s on 16 vCPUs (AMD EPYC).", "r²SCAN relaxation in our DFT code (139 atoms): 254 s on 16 vCPUs (AMD EPYC).", "r²SCAN single point in our DFT code (139 atoms): 431 s on 60 vCPUs (AMD EPYC)."]}